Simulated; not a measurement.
{"formula": "C7H11MnN5O7", "space_group": "P-1", "property": "band gap", "method": {"name": "HSE06, without phonons or spin–orbit coupling", "program": "dft", "known_error": "In our tests on eight chalcogenides of divalent manganese, HSE06 missed the measured gap by 0.3 eV on average, and was about 1 eV too narrow in the one oxide."}, "notes": ["Excitations within a partly filled d shell can absorb light far below this gap.", "Coordinates of k are in the reciprocal axes of the conventional cell.", "The remaining notes are on the crystal's structure and ground state.", "r²SCAN+rVV10 can choose the wrong magnetic order, or give one to a crystal that really has none."], "caution": "The crystal's structure or ground state is in some doubt; see the notes after the results.", "values": {"band_gap_eV": 3.83, "gap_type": "direct", "valence_top_at": "Γ", "conduction_bottom_at": "Γ", "least_direct_gap_eV": 3.83}, "structure": {"cell": {"a": 7.703, "b": 9.453, "c": 8.448, "alpha": 82.18, "beta": 86.58, "gamma": 72.57}, "sites": [["Mn", "2i", 0.2002, 0.1947, 0.0675], ["C", "2i", 0.0064, 0.4927, 0.9093], ["C", "2i", 0.0813, 0.9567, 0.9505], ["C", "2i", 0.1001, 0.7737, 0.465], ["C", "2i", 0.2543, 0.5411, 0.4493], ["C", "2i", 0.3071, 0.6355, 0.327], ["C", "2i", 0.3383, 0.3862, 0.4595], ["C", "2i", 0.5084, 0.4383, 0.2344], ["O", "2i", 0.0764, 0.3939, 0.1825], ["O", "2i", 0.0711, 0.8444, 0.8954], ["O", "2i", 0.0987, 0.3701, 0.8669], ["O", "2i", 0.2156, 0.0098, 0.9331], ["O", "2i", 0.2808, 0.0512, 0.2804], ["O", "2i", 0.3816, 0.9624, 0.642], ["O", "2i", 0.4604, 0.2037, -0.0166], ["N", "2i", 0.1207, 0.633, 0.5353], ["N", "2i", 0.2093, 0.7812, 0.3387], ["N", "2i", 0.2977, 0.2859, 0.5705], ["N", "2i", 0.4363, 0.5858, 0.2159], ["N", "2i", 0.4678, 0.3393, 0.3475], ["H", "2i", 0.0008, 0.8677, 0.51], ["H", "2i", 0.0469, 0.6072, 0.6349], ["H", "2i", 0.2136, 0.3187, 0.6644], ["H", "2i", 0.2596, 0.9516, 0.2941], ["H", "2i", 0.316, 0.9775, 0.7438], ["H", "2i", 0.3531, 0.1747, 0.5653], ["H", "2i", 0.4053, 0.0362, 0.3176], ["H", "2i", 0.4212, 0.8518, 0.642], ["H", "2i", 0.3862, 0.6087, 0.8512], ["H", "2i", 0.4258, 0.8707, 0.9829], ["H", "2i", 0.5065, 0.7147, 0.0894]], "relaxed_in": "r²SCAN+rVV10", "starting_structure": "a measured one from the Crystallography Open Database"}, "ground_state": {"method": "r²SCAN+rVV10", "program": "dft", "energy_above_hull_meV_per_atom": 108, "band_gap_eV": 1.94, "magnetic_order": "antiferromagnetic"}, "notes_on_the_results": {"notes": ["The valence bands are as high at the zone-boundary point k = (0.5, 0, 0), to within 0.01 eV.", "The conduction bands are as low at the zone-boundary point k = (0, 0, 0.5), to within 0.01 eV.", "The remaining notes are on the crystal's structure and ground state.", "The crystal's relaxation moved far from the starting structure.", "Its volume ends 8% smaller and its cell's c ends 13% shorter than in the measured structure from which it began. The calculation leaves out thermal and zero-point expansion."]}, "run_times": {"this_property": ["HSE06 single point with band energies (62 atoms, 18 k-points, bands at 6 k-points, spin-polarised): 2.2 min on 32 vCPUs (AMD EPYC)."]}}